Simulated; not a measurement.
{"formula": "Bi2NiZrO6", "space_group": "P2_1/c", "property": "refractive index and optical absorption", "method": {"name": "r²SCAN+U by independent particles, moved to HSE06's gap, without excitons, local fields, phonons or spin–orbit coupling", "program": "dft", "known_error": "We have no test on magnets, and in our tests on 54 other crystals with direct gaps over 1.2 eV, it missed the refractive index measured below the gap by 3% on average."}, "notes": ["In a magnet one shift for all transitions is crude, and those within an ion's own shell, which colour many such crystals, are missing. If p, d or f levels of Bi form a band edge, spin–orbit coupling mixes them, which can shrink the spread between polarisations.", "Spin–orbit coupling, which is left out, narrows the band gap by an estimated 0.58 eV, and may move the onsets by as much.", "The onsets share the error of HSE06's gap. In our tests on 44 magnetic insulators of 3d metals, HSE06 missed the measured gap, mostly an edge of absorption, by 0.7 eV on average, and was usually too wide.", "The remaining notes are on the crystal's structure and ground state.", "In our tests on oxides of divalent Mn or Ni, the gap in r²SCAN with a U was mostly too narrow, by up to 1.8 eV.", "With spin–orbit coupling a gap in r²SCAN+U is usually too narrow, so it needn't be nearer the real one than the gap without.", "r²SCAN+U can choose the wrong magnetic order, or give one to a crystal that really has none."], "caution": "The crystal's structure or ground state is in some doubt; see the notes after the results.", "structure": {"cell": {"a": 5.523, "b": 5.862, "c": 9.658, "beta": 124.34}, "sites": [["Bi", "4e", 0.241, 0.0439, 0.7516], ["Ni", "2a", 0, 0, 0], ["Zr", "2d", 0.5, 0, 0.5], ["O", "4e", 0.1312, 0.1883, 0.4471], ["O", "4e", 0.2662, 0.693, 0.4465], ["O", "4e", 0.3638, 0.035, 0.2485]], "relaxed_in": "r²SCAN+U (U = 2.4 eV on Ni)", "starting_structure": "a calculated one from the Alexandria database"}, "values": {"refractive_index_at_long_wavelengths": 2.41, "electronic_permittivity": 5.82, "refractive_index_at_589_nm": 2.51, "refractive_index_at_589_nm_by_polarisation": {"along b": 2.49, "nearly perpendicular to the ab plane": 2.5, "at 8° from a": 2.54}, "birefringence_at_long_wavelengths": 0.043, "birefringence_at_589_nm": 0.047, "abbe_number": 20, "onset_of_direct_absorption_at_1_per_μm_eV": 3.9, "onset_above_band_gap_eV": 0.05, "onset_of_direct_absorption_at_10_per_μm_eV": 4.29, "direct_absorption_at_589_nm_per_μm": 0, "efficiency_of_an_ideal_solar_cell_0.5_μm_thick_by_direct_absorption_percent": 0.1}, "ground_state": {"method": "r²SCAN+U", "program": "dft", "energy_above_hull_meV_per_atom": 75, "magnetic_order": "antiferromagnetic"}, "notes_on_the_results": {"notes": ["Every transition is moved up by 0.66 eV, which makes the least direct gap 3.86 eV, as in HSE06. That is also its band gap.", "The transition across r²SCAN+U's least direct gap is allowed: its Kane energy 2|p|²/m is 1.11 eV, as a mean over polarisations.", "Some polarisation reaches 1 per μm at 3.86 eV, and at 4.22 eV all of them do, a spread of 0.37 eV. The first polarisation lies perpendicular to the bc plane and the last along b, 90° apart.", "Up to 11 eV, the mean ε₂, smoothed by 0.1 eV, has a peak of 9.8 at 6.9 eV.", "The remaining notes are on the crystal's structure and ground state.", "The ground state's band edges weren't searched for again with spin–orbit coupling, so its gap with that may be too wide."]}, "run_times": {"this_property": ["HSE06 single point with band energies (40 atoms, 12 k-points, bands at 6 k-points, spin-polarised): 60 s on 32 vCPUs (AMD EPYC).", "r²SCAN+U single point with independent-particle optics (40 atoms, 80 k-points, 346 bands, k·p interpolation between the k-points, spin-polarised): 2.9 min on 16 vCPUs (AMD EPYC).", "r²SCAN+U single point with independent-particle optics (40 atoms, 80 k-points, 1 k-point for the optics, 101 empty bands, spin-polarised): 48 s on 16 vCPUs (AMD EPYC).", "Together these used 92 vCPU-minutes."]}}